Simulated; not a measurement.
{"formula": "RbLiTl2Cl8", "space_group": "R32", "property": "spin–orbit splittings at the band edges", "method": {"name": "r²SCAN with spin–orbit coupling", "program": "dft", "known_error": "In our tests on 11 semiconductors with no atom heavier than tellurium, r²SCAN's split-off energies were typically 5% under the measured ones (in Carrier and Wei, arXiv:cond-mat/0403409), while its gaps are usually too narrow, and its spin splittings have had only one test against measurement (Sakano et al., arXiv:1205.3005)."}, "notes": ["The bands, and so the gap, were made self-consistent with spin–orbit coupling, with no atom moved.", "Coordinates of k are in the reciprocal axes of the conventional cell.", "The remaining notes are on the crystal's structure and ground state.", "The gap of a halide in r²SCAN+rVV10 is typically 25 to 35% too narrow, by our tests."], "values": {"r²SCAN_gap_without_the_coupling_eV": 2.56, "r²SCAN_gap_with_the_coupling_eV": 2.55, "valence_top_at": "near k = (0, 0, 1.25)", "conduction_bottom_at": "Γ", "valence_spin_splitting_meV": 14, "valence_spin_splitting_coefficient_α_eV_Å": 0.13, "conduction_spin_splitting_meV": 0, "conduction_spin_splitting_coefficient_α_eV_Å": "under 0.05"}, "structure": {"cell": {"a": 6.377, "c": 28.577}, "sites": [["Rb", "3a", 0, 0, 0], ["Li", "3b", 0, 0, 0.5], ["Tl", "6c", 0, 0, 0.248], ["Cl", "6c", 0, 0, 0.3339], ["Cl", "18f", -0.0025, 0.3702, 0.2264]], "relaxed_in": "r²SCAN+rVV10", "starting_structure": "a calculated one from the Alexandria database"}, "ground_state": {"method": "r²SCAN+rVV10", "program": "dft", "energy_above_hull_meV_per_atom": 68, "magnetic_order": "none"}, "notes_on_the_results": {"notes": ["Without the coupling, neither edge is a threefold level that lies clear of the other bands, so no split-off energy is given.", "Spins at the valence edge: the band's two branches lie 14 meV apart. The edge lies 0.055 Å⁻¹ from the zone-boundary point k = (0, 0, 1.5), where time reversal makes them meet, and 4.4 meV higher than the band there. Near that point they part by 2αk, with a linear coefficient α of 0.13 eV Å along [0 0 1] and next to nothing across it. The spins keep mostly to one axis, along [0 0 1]. Their component along it makes up 100% of their squared length, with each direction of k weighted by its splitting squared. Rashba's pattern makes up 0% of the spins' squared length, with the same weights.", "Spins at the conduction edge: the band's two branches lie within 1 meV of each other. Near Γ they have no splitting that is linear in k, or one with a coefficient under 0.05 eV Å. The fit gives about 0.009, which is too small to be resolved here."]}, "run_times": {"this_property": ["r²SCAN single point, 2 runs (12 atoms): 10 s (36 k-points) and 12 s (108 k-points) on 4 vCPUs (Intel Xeon).", "r²SCAN single point with band energies, 3 runs (12 atoms, 36 k-points): from 7 s (bands at 6 k-points) to 25 s (bands at 40 k-points) on 4 vCPUs (Intel Xeon), summing to 44 s.", "r²SCAN+SOC single point with band energies (12 atoms, 36 k-points, with a search for the band edges over many further k-points): 22 s on 16 vCPUs (Intel Xeon).", "Together these used 10 vCPU-minutes."]}}